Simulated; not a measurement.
{"formula": "Mg2Pb", "space_group": "Fm-3m", "property": "stiffness", "units": {"bulk modulus": "GPa", "isotropic shear modulus": "GPa", "isotropic Young's modulus": "GPa", "elastic constant C₁₁": "GPa", "elastic constant C₁₂": "GPa", "elastic constant C₁₃": "GPa", "elastic constant C₃₃": "GPa", "elastic constant C₄₄": "GPa", "elastic constant C₆₆": "GPa"}, "notes": ["The starting structure is a measured one from the Crystallography Open Database, with 3 atoms in the primitive cell.", "A method without structure_from relaxed the crystal itself. Its time sums all of its runs on this crystal, with any search of magnetic orders. A method with structure_from starts from that ground state, whose runs its time leaves out, and so does one with relaxed_again_from, which then relaxes the crystal by its own method. Runs on elements and free atoms, which many crystals share, are mostly left out too. Machines differ, so like runs' times can differ severalfold. K-points are counted before symmetry."], "calculated": {"learned potentials": [{"method": "PET-MAD, Reuss's bound at 300 K, on a structure that the potential relaxed and DFT didn't", "program": "the learned potential PET-MAD", "relaxed_again_from": "r²SCAN", "calculation": "quasi-harmonic phonons in a learned potential", "values": {"bulk modulus": 38.3}, "details": {"bulk modulus": "and 41.0 at 0 K without vibrations"}, "vCPU_hours": 0.038, "longest_run": "The learned potential PET-MAD, relaxation, and quasi-harmonic phonons in supercells (3-atom unit cell): 24 s on 4 vCPUs (AMD EPYC)"}, {"method": "PET-OMAD, Reuss's bound at 300 K, on a structure that the potential relaxed and DFT didn't", "program": "the learned potential PET-OMAD", "relaxed_again_from": "r²SCAN", "calculation": "quasi-harmonic phonons in a learned potential", "values": {"bulk modulus": 31.5}, "details": {"bulk modulus": "and 37.2 at 0 K without vibrations"}, "vCPU_hours": 0.039, "longest_run": "The learned potential PET-OMAD, relaxation, and quasi-harmonic phonons in supercells (3-atom unit cell): 27 s on 4 vCPUs (AMD EPYC)"}, {"method": "PET-OMat, Reuss's bound at 300 K, on a structure that the potential relaxed and DFT didn't", "program": "the learned potential PET-OMat", "relaxed_again_from": "r²SCAN", "calculation": "quasi-harmonic phonons in a learned potential", "values": {"bulk modulus": 35.3}, "details": {"bulk modulus": "and 35.7 at 0 K without vibrations"}, "vCPU_hours": 0.04, "longest_run": "The learned potential PET-OMat, relaxation, and quasi-harmonic phonons in supercells (3-atom unit cell): 28 s on 4 vCPUs (AMD EPYC)"}], "the local density approximation": [{"method": "LDA", "program": "our DFT code", "structure_from": "LDA", "calculation": "small strains", "values": {"bulk modulus": 42.4, "isotropic shear modulus": 27.7, "isotropic Young's modulus": 68.1, "isotropic Poisson's ratio": 0.232, "elastic constant C₁₁": 73.2, "elastic constant C₁₂": 26.9, "elastic constant C₁₃": 26.9, "elastic constant C₃₃": 73.2, "elastic constant C₄₄": 31.1, "elastic constant C₆₆": 31.1}, "vCPU_hours": 0.3, "longest_run": "Our DFT code, LDA relaxation in a fixed cell for the elastic constants (3 atoms, 16×16×16 k-mesh, 3 steps): 38 s on 16 vCPUs (Intel Xeon)"}], "GGAs": [{"method": "AM05", "program": "VASP 6.6.1", "structure_from": "AM05", "calculation": "small strains", "values": {"bulk modulus": 37.7, "isotropic shear modulus": 24.8, "isotropic Young's modulus": 61.0, "isotropic Poisson's ratio": 0.23, "elastic constant C₁₁": 65.2, "elastic constant C₁₂": 23.9, "elastic constant C₁₃": 23.9, "elastic constant C₃₃": 65.2, "elastic constant C₄₄": 28.0, "elastic constant C₆₆": 28.0}}, {"method": "BLYP", "program": "our DFT code", "structure_from": "BLYP", "calculation": "small strains", "values": {"bulk modulus": 29.9, "isotropic shear modulus": 21.3, "isotropic Young's modulus": 51.7, "isotropic Poisson's ratio": 0.212, "elastic constant C₁₁": 53.2, "elastic constant C₁₂": 18.3, "elastic constant C₁₃": 18.3, "elastic constant C₃₃": 53.2, "elastic constant C₄₄": 24.4, "elastic constant C₆₆": 24.4}, "vCPU_hours": 0.22, "longest_run": "Our DFT code, BLYP relaxation in a fixed cell for the elastic constants (3 atoms, 15×15×15 k-mesh, 3 steps): 40 s on 16 vCPUs (Intel Xeon)"}, {"method": "PBE", "program": "our DFT code", "structure_from": "PBE", "calculation": "small strains", "values": {"bulk modulus": 35.0, "isotropic shear modulus": 22.5, "isotropic Young's modulus": 55.7, "isotropic Poisson's ratio": 0.235, "elastic constant C₁₁": 59.6, "elastic constant C₁₂": 22.7, "elastic constant C₁₃": 22.7, "elastic constant C₃₃": 59.6, "elastic constant C₄₄": 25.7, "elastic constant C₆₆": 25.7}, "vCPU_hours": 0.16, "longest_run": "Our DFT code, PBE relaxation in a fixed cell for the elastic constants (3 atoms, 15×15×15 k-mesh, 3 steps): 26 s on 16 vCPUs (Intel Xeon)"}, {"method": "PBEsol", "program": "our DFT code", "structure_from": "PBEsol", "calculation": "small strains", "values": {"bulk modulus": 38.9, "isotropic shear modulus": 25.3, "isotropic Young's modulus": 62.4, "isotropic Poisson's ratio": 0.233, "elastic constant C₁₁": 67.5, "elastic constant C₁₂": 24.7, "elastic constant C₁₃": 24.7, "elastic constant C₃₃": 67.5, "elastic constant C₄₄": 28.3, "elastic constant C₆₆": 28.3}, "vCPU_hours": 0.084, "longest_run": "Our DFT code, PBEsol relaxation in a fixed cell for the elastic constants (3 atoms, 15×15×15 k-mesh, 3 steps): 11 s on 16 vCPUs (Intel Xeon)"}, {"method": "PBEsol, Reuss's bound at 300 K, on the crystal relaxed again in that", "program": "Our DFT code; the learned potential PET-OMAD; the learned potential PET-MAD; the learned potential PET-OMat", "relaxed_again_from": "r²SCAN", "calculation": "quasi-harmonic phonons", "notes": ["Learned potentials only chose its wavevectors and screened its stability."], "values": {"bulk modulus": 35.1}, "details": {"bulk modulus": "and 38.1 at 0 K without vibrations"}, "vCPU_hours": 0.59, "longest_run": "Our DFT code, PBEsol single point (12 atoms, 84 k-points): 58 s on 4 vCPUs (Intel Xeon)"}, {"method": "revPBE", "program": "our DFT code", "structure_from": "revPBE", "calculation": "small strains", "values": {"bulk modulus": 32.8, "isotropic shear modulus": 21.8, "isotropic Young's modulus": 53.5, "isotropic Poisson's ratio": 0.228, "elastic constant C₁₁": 56.8, "elastic constant C₁₂": 20.8, "elastic constant C₁₃": 20.8, "elastic constant C₃₃": 56.8, "elastic constant C₄₄": 24.8, "elastic constant C₆₆": 24.8}, "vCPU_hours": 0.18, "longest_run": "Our DFT code, revPBE relaxation in a fixed cell for the elastic constants (3 atoms, 15×15×15 k-mesh, 3 steps): 30 s on 16 vCPUs (Intel Xeon)"}, {"method": "RPBE", "program": "our DFT code", "structure_from": "RPBE", "calculation": "small strains", "values": {"bulk modulus": 32.2, "isotropic shear modulus": 21.4, "isotropic Young's modulus": 52.5, "isotropic Poisson's ratio": 0.228, "elastic constant C₁₁": 55.6, "elastic constant C₁₂": 20.4, "elastic constant C₁₃": 20.4, "elastic constant C₃₃": 55.6, "elastic constant C₄₄": 24.3, "elastic constant C₆₆": 24.3}, "vCPU_hours": 0.08, "longest_run": "Our DFT code, RPBE relaxation in a fixed cell for the elastic constants (3 atoms, 15×15×15 k-mesh, 3 steps): 11 s on 16 vCPUs (Intel Xeon)"}], "GGAs with dispersion forces": [{"method": "BEEF-vdW", "program": "VASP 6.6.1", "structure_from": "BEEF-vdW", "calculation": "small strains", "values": {"bulk modulus": 32.0, "isotropic shear modulus": 21.3, "isotropic Young's modulus": 52.3, "isotropic Poisson's ratio": 0.228, "elastic constant C₁₁": 52.6, "elastic constant C₁₂": 21.8, "elastic constant C₁₃": 21.8, "elastic constant C₃₃": 52.6, "elastic constant C₄₄": 26.4, "elastic constant C₆₆": 26.4}}, {"method": "optB86b-vdW", "program": "VASP 6.6.1", "structure_from": "optB86b-vdW", "calculation": "small strains", "values": {"bulk modulus": 37.2, "isotropic shear modulus": 25.1, "isotropic Young's modulus": 61.5, "isotropic Poisson's ratio": 0.225, "elastic constant C₁₁": 64.8, "elastic constant C₁₂": 23.4, "elastic constant C₁₃": 23.4, "elastic constant C₃₃": 64.8, "elastic constant C₄₄": 28.5, "elastic constant C₆₆": 28.5}}, {"method": "optB88-vdW", "program": "VASP 6.6.1", "structure_from": "optB88-vdW", "calculation": "small strains", "values": {"bulk modulus": 36.1, "isotropic shear modulus": 24.8, "isotropic Young's modulus": 60.5, "isotropic Poisson's ratio": 0.22, "elastic constant C₁₁": 63.2, "elastic constant C₁₂": 22.5, "elastic constant C₁₃": 22.5, "elastic constant C₃₃": 63.2, "elastic constant C₄₄": 28.3, "elastic constant C₆₆": 28.3}}, {"method": "PBE+D3", "program": "our DFT code", "structure_from": "PBE+D3", "calculation": "small strains", "values": {"bulk modulus": 40.1, "isotropic shear modulus": 25.7, "isotropic Young's modulus": 63.6, "isotropic Poisson's ratio": 0.235, "elastic constant C₁₁": 68.2, "elastic constant C₁₂": 26.0, "elastic constant C₁₃": 26.0, "elastic constant C₃₃": 68.2, "elastic constant C₄₄": 29.4, "elastic constant C₆₆": 29.4}, "vCPU_hours": 0.13, "longest_run": "Our DFT code, PBE+D3 relaxation in a fixed cell for the elastic constants (3 atoms, 15×15×15 k-mesh, 3 steps): 23 s on 16 vCPUs (Intel Xeon)"}, {"method": "rev-vdW-DF2", "program": "VASP 6.6.1", "structure_from": "rev-vdW-DF2", "calculation": "small strains", "values": {"bulk modulus": 36.0, "isotropic shear modulus": 24.1, "isotropic Young's modulus": 59.1, "isotropic Poisson's ratio": 0.227, "elastic constant C₁₁": 62.3, "elastic constant C₁₂": 22.9, "elastic constant C₁₃": 22.9, "elastic constant C₃₃": 62.3, "elastic constant C₄₄": 27.5, "elastic constant C₆₆": 27.5}}, {"method": "revPBE+D3", "program": "our DFT code", "structure_from": "revPBE+D3", "calculation": "small strains", "values": {"bulk modulus": 42.1, "isotropic shear modulus": 27.6, "isotropic Young's modulus": 67.9, "isotropic Poisson's ratio": 0.231, "elastic constant C₁₁": 72.3, "elastic constant C₁₂": 27.0, "elastic constant C₁₃": 27.0, "elastic constant C₃₃": 72.3, "elastic constant C₄₄": 31.4, "elastic constant C₆₆": 31.4}, "vCPU_hours": 0.22, "longest_run": "Our DFT code, revPBE+D3 relaxation in a fixed cell for the elastic constants (3 atoms, 16×16×16 k-mesh, 3 steps): 26 s on 16 vCPUs (Intel Xeon)"}, {"method": "rVV10", "program": "VASP 6.6.1", "structure_from": "rVV10", "calculation": "small strains", "values": {"bulk modulus": 33.3, "isotropic shear modulus": 19.8, "isotropic Young's modulus": 49.7, "isotropic Poisson's ratio": 0.251, "elastic constant C₁₁": 53.7, "elastic constant C₁₂": 23.1, "elastic constant C₁₃": 23.1, "elastic constant C₃₃": 53.7, "elastic constant C₄₄": 23.6, "elastic constant C₆₆": 23.6}}, {"method": "vdW-DF-cx", "program": "VASP 6.6.1", "structure_from": "vdW-DF-cx", "calculation": "small strains", "values": {"bulk modulus": 37.8, "isotropic shear modulus": 26.2, "isotropic Young's modulus": 63.8, "isotropic Poisson's ratio": 0.219, "elastic constant C₁₁": 67.2, "elastic constant C₁₂": 23.1, "elastic constant C₁₃": 23.1, "elastic constant C₃₃": 67.2, "elastic constant C₄₄": 29.3, "elastic constant C₆₆": 29.3}}, {"method": "vdW-DF2", "program": "VASP 6.6.1", "structure_from": "vdW-DF2", "calculation": "small strains", "values": {"bulk modulus": 25.9, "isotropic shear modulus": 16.0, "isotropic Young's modulus": 39.9, "isotropic Poisson's ratio": 0.244, "elastic constant C₁₁": 42.3, "elastic constant C₁₂": 17.8, "elastic constant C₁₃": 17.8, "elastic constant C₃₃": 42.3, "elastic constant C₄₄": 19.2, "elastic constant C₆₆": 19.2}}, {"method": "vdW-DF3-opt2", "program": "VASP 6.6.1", "structure_from": "vdW-DF3-opt2", "calculation": "small strains", "values": {"bulk modulus": 36.4, "isotropic shear modulus": 24.1, "isotropic Young's modulus": 59.3, "isotropic Poisson's ratio": 0.229, "elastic constant C₁₁": 62.8, "elastic constant C₁₂": 23.3, "elastic constant C₁₃": 23.3, "elastic constant C₃₃": 62.8, "elastic constant C₄₄": 27.6, "elastic constant C₆₆": 27.6}}], "meta-GGAs": [{"method": "LAK", "program": "VASP 6.6.1", "structure_from": "LAK", "calculation": "small strains", "values": {"bulk modulus": 35.1, "isotropic shear modulus": 27.2, "isotropic Young's modulus": 64.9, "isotropic Poisson's ratio": 0.192, "elastic constant C₁₁": 64.9, "elastic constant C₁₂": 20.2, "elastic constant C₁₃": 20.2, "elastic constant C₃₃": 64.9, "elastic constant C₄₄": 31.1, "elastic constant C₆₆": 31.1}}, {"method": "MS2", "program": "VASP 6.6.1", "structure_from": "MS2", "calculation": "small strains", "values": {"bulk modulus": 39.7, "isotropic shear modulus": 25.3, "isotropic Young's modulus": 62.5, "isotropic Poisson's ratio": 0.238, "elastic constant C₁₁": 68.3, "elastic constant C₁₂": 25.4, "elastic constant C₁₃": 25.4, "elastic constant C₃₃": 68.3, "elastic constant C₄₄": 28.2, "elastic constant C₆₆": 28.2}}, {"method": "OFR2", "program": "VASP 6.6.1", "structure_from": "OFR2", "calculation": "small strains", "values": {"bulk modulus": 40.6, "isotropic shear modulus": 31.7, "isotropic Young's modulus": 75.5, "isotropic Poisson's ratio": 0.19, "elastic constant C₁₁": 75.8, "elastic constant C₁₂": 23.0, "elastic constant C₁₃": 23.0, "elastic constant C₃₃": 75.8, "elastic constant C₄₄": 35.8, "elastic constant C₆₆": 35.8}}, {"method": "revTPSS", "program": "VASP 6.6.1", "structure_from": "revTPSS", "calculation": "small strains", "values": {"bulk modulus": 39.6, "isotropic shear modulus": 24.7, "isotropic Young's modulus": 61.3, "isotropic Poisson's ratio": 0.242, "elastic constant C₁₁": 67.6, "elastic constant C₁₂": 25.6, "elastic constant C₁₃": 25.6, "elastic constant C₃₃": 67.6, "elastic constant C₄₄": 27.5, "elastic constant C₆₆": 27.5}}, {"method": "r²SCAN", "program": "our DFT code", "structure_from": "r²SCAN", "calculation": "small strains", "values": {"bulk modulus": 42.2, "isotropic shear modulus": 33.0, "isotropic Young's modulus": 78.4, "isotropic Poisson's ratio": 0.19, "elastic constant C₁₁": 80.0, "elastic constant C₁₂": 23.3, "elastic constant C₁₃": 23.3, "elastic constant C₃₃": 80.0, "elastic constant C₄₄": 36.4, "elastic constant C₆₆": 36.4}, "vCPU_hours": 0.23, "longest_run": "Our DFT code, r²SCAN relaxation in a fixed cell for the elastic constants (3 atoms, 15×15×15 k-mesh, 2 steps): 39 s on 16 vCPUs (Intel Xeon)"}, {"method": "r²SCAN", "program": "VASP 6.6.1", "structure_from": "r²SCAN", "calculation": "small strains", "values": {"bulk modulus": 43.0, "isotropic shear modulus": 33.3, "isotropic Young's modulus": 79.4, "isotropic Poisson's ratio": 0.192, "elastic constant C₁₁": 81.1, "elastic constant C₁₂": 23.9, "elastic constant C₁₃": 23.9, "elastic constant C₃₃": 81.1, "elastic constant C₄₄": 36.9, "elastic constant C₆₆": 36.9}}, {"method": "r²SCAN+D3", "program": "our DFT code", "structure_from": "r²SCAN+D3", "calculation": "small strains", "values": {"bulk modulus": 44.3, "isotropic shear modulus": 34.4, "isotropic Young's modulus": 82.1, "isotropic Poisson's ratio": 0.191, "elastic constant C₁₁": 83.3, "elastic constant C₁₂": 24.8, "elastic constant C₁₃": 24.8, "elastic constant C₃₃": 83.3, "elastic constant C₄₄": 38.4, "elastic constant C₆₆": 38.4}, "vCPU_hours": 0.18, "longest_run": "Our DFT code, r²SCAN+D3 relaxation in a fixed cell for the elastic constants (3 atoms, 16×16×16 k-mesh, 3 steps): 20 s on 16 vCPUs (Intel Xeon)"}, {"method": "r²SCAN+D4", "program": "our DFT code", "structure_from": "r²SCAN+D4", "calculation": "small strains", "values": {"bulk modulus": 43.3, "isotropic shear modulus": 33.6, "isotropic Young's modulus": 80.1, "isotropic Poisson's ratio": 0.191, "elastic constant C₁₁": 81.6, "elastic constant C₁₂": 24.1, "elastic constant C₁₃": 24.1, "elastic constant C₃₃": 81.6, "elastic constant C₄₄": 37.3, "elastic constant C₆₆": 37.3}, "vCPU_hours": 0.22, "longest_run": "Our DFT code, r²SCAN+D4 relaxation in a fixed cell for the elastic constants (3 atoms, 15×15×15 k-mesh, 3 steps): 37 s on 16 vCPUs (Intel Xeon)"}, {"method": "r²SCAN+rVV10", "program": "our DFT code", "structure_from": "r²SCAN+rVV10", "calculation": "small strains", "values": {"bulk modulus": 43.3, "isotropic shear modulus": 33.4, "isotropic Young's modulus": 79.7, "isotropic Poisson's ratio": 0.193, "elastic constant C₁₁": 81.4, "elastic constant C₁₂": 24.2, "elastic constant C₁₃": 24.2, "elastic constant C₃₃": 81.4, "elastic constant C₄₄": 37.1, "elastic constant C₆₆": 37.1}, "vCPU_hours": 0.38, "longest_run": "Our DFT code, r²SCAN+rVV10 relaxation in a fixed cell for the elastic constants (3 atoms, 15×15×15 k-mesh, 3 steps): 57 s on 16 vCPUs (Intel Xeon)"}, {"method": "r²SCAN, Reuss's bound at 300 K", "program": "Our DFT code; the learned potential PET-OMAD; the learned potential PET-MAD; the learned potential PET-OMat", "structure_from": "r²SCAN", "calculation": "quasi-harmonic phonons", "notes": ["Learned potentials only chose its wavevectors and screened its stability."], "values": {"bulk modulus": 38.6}, "details": {"bulk modulus": "and 41.4 at 0 K without vibrations"}, "vCPU_hours": 1.1, "longest_run": "Our DFT code, r²SCAN single point (12 atoms, 84 k-points): 50 s on 16 vCPUs (Intel Xeon)"}, {"method": "SCAN", "program": "VASP 6.6.1", "structure_from": "SCAN", "calculation": "small strains", "values": {"bulk modulus": 41.5, "isotropic shear modulus": 29.6, "isotropic Young's modulus": 71.8, "isotropic Poisson's ratio": 0.211, "elastic constant C₁₁": 76.1, "elastic constant C₁₂": 24.2, "elastic constant C₁₃": 24.2, "elastic constant C₃₃": 76.1, "elastic constant C₄₄": 32.4, "elastic constant C₆₆": 32.4}}], "hybrid functionals": [{"method": "B3LYP", "program": "our DFT code", "structure_from": "B3LYP", "calculation": "small strains in a hybrid", "caution": "Some of these results are doubtful; see the notes after them.", "values": {"bulk modulus": 38.6, "isotropic shear modulus": 29.6, "isotropic Young's modulus": 70.8, "isotropic Poisson's ratio": 0.194, "elastic constant C₁₁": 74.7, "elastic constant C₁₂": 20.5, "elastic constant C₁₃": 20.5, "elastic constant C₃₃": 74.7, "elastic constant C₄₄": 31.5, "elastic constant C₆₆": 31.5}, "vCPU_hours": 0.22, "longest_run": "Our DFT code, B3LYP relaxation in a fixed cell for the elastic constants (3 atoms, 5×5×5 k-mesh, 3 steps): 22 s on 16 vCPUs (AMD EPYC)", "notes_on_the_results": {"notes": ["Our DFT code strained the relaxed crystal in B3LYP. Its stresses aren't corrected for its coarse k-mesh, since r²SCAN's gap is so narrow that a strain may close it."]}}, {"method": "HSE06", "program": "our DFT code", "structure_from": "HSE06", "calculation": "small strains in HSE06", "notes": ["Our DFT code strained the relaxed crystal in HSE06. Its stresses are corrected for a coarse k-mesh by runs of r²SCAN."], "values": {"bulk modulus": 41.6, "isotropic shear modulus": 31.5, "isotropic Young's modulus": 75.4, "isotropic Poisson's ratio": 0.198, "elastic constant C₁₁": 77.7, "elastic constant C₁₂": 23.5, "elastic constant C₁₃": 23.5, "elastic constant C₃₃": 77.7, "elastic constant C₄₄": 34.7, "elastic constant C₆₆": 34.7}, "vCPU_hours": 0.39, "longest_run": "Our DFT code, r²SCAN single point for the elastic constants (3 atoms, 15×15×15 k-mesh): 40 s on 4 vCPUs (Intel Xeon)"}, {"method": "HSE06+D3", "program": "our DFT code", "structure_from": "HSE06+D3", "calculation": "small strains in HSE06", "notes": ["Our DFT code strained the relaxed crystal in HSE06+D3. Its stresses aren't corrected for its coarse k-mesh, since r²SCAN may not hold this insulator's state."], "values": {"bulk modulus": 48.5, "isotropic shear modulus": 35.2, "isotropic Young's modulus": 85.0, "isotropic Poisson's ratio": 0.208, "elastic constant C₁₁": 87.7, "elastic constant C₁₂": 29.0, "elastic constant C₁₃": 29.0, "elastic constant C₃₃": 87.7, "elastic constant C₄₄": 39.7, "elastic constant C₆₆": 39.7}, "vCPU_hours": 0.4, "longest_run": "Our DFT code, HSE06+D3 relaxation in a fixed cell for the elastic constants (3 atoms, 5×5×5 k-mesh, 4 steps): 61 s on 16 vCPUs (AMD EPYC)"}, {"method": "HSEsol", "program": "our DFT code", "structure_from": "HSEsol", "calculation": "small strains in a hybrid", "caution": "Some of these results are doubtful; see the notes after them.", "values": {"bulk modulus": 44.4, "isotropic shear modulus": 32.4, "isotropic Young's modulus": 78.2, "isotropic Poisson's ratio": 0.207, "elastic constant C₁₁": 82.3, "elastic constant C₁₂": 25.5, "elastic constant C₁₃": 25.5, "elastic constant C₃₃": 82.3, "elastic constant C₄₄": 35.4, "elastic constant C₆₆": 35.4}, "vCPU_hours": 0.36, "longest_run": "Our DFT code, HSEsol relaxation in a fixed cell for the elastic constants (3 atoms, 5×5×5 k-mesh, 4 steps): 30 s on 16 vCPUs (AMD EPYC)", "notes_on_the_results": {"notes": ["Our DFT code strained the relaxed crystal in HSEsol. Its stresses aren't corrected for its coarse k-mesh, since r²SCAN's gap is so narrow that a strain may close it."]}}, {"method": "PBE0", "program": "our DFT code", "structure_from": "PBE0", "calculation": "small strains in a hybrid", "notes": ["Our DFT code strained the relaxed crystal in PBE0. Its stresses are corrected for a coarse k-mesh by runs of r²SCAN."], "values": {"bulk modulus": 42.3, "isotropic shear modulus": 32.2, "isotropic Young's modulus": 77.0, "isotropic Poisson's ratio": 0.197, "elastic constant C₁₁": 79.2, "elastic constant C₁₂": 23.9, "elastic constant C₁₃": 23.9, "elastic constant C₃₃": 79.2, "elastic constant C₄₄": 35.6, "elastic constant C₆₆": 35.6}, "vCPU_hours": 0.36, "longest_run": "Our DFT code, r²SCAN relaxation in a fixed cell for the elastic constants (3 atoms, 15×15×15 k-mesh, 2 steps): 39 s on 16 vCPUs (Intel Xeon)"}, {"method": "r²SCAN0", "program": "our DFT code", "structure_from": "r²SCAN0", "calculation": "small strains in a hybrid", "notes": ["Our DFT code strained the relaxed crystal in r²SCAN0. Its stresses are corrected for a coarse k-mesh by runs of r²SCAN."], "values": {"bulk modulus": 45.2, "isotropic shear modulus": 36.5, "isotropic Young's modulus": 86.2, "isotropic Poisson's ratio": 0.182, "elastic constant C₁₁": 87.6, "elastic constant C₁₂": 24.0, "elastic constant C₁₃": 24.0, "elastic constant C₃₃": 87.6, "elastic constant C₄₄": 40.0, "elastic constant C₆₆": 40.0}, "vCPU_hours": 0.45, "longest_run": "Our DFT code, r²SCAN0 relaxation in a fixed cell for the elastic constants (3 atoms, 5×5×5 k-mesh, 2 steps): 46 s on 16 vCPUs (AMD EPYC)"}, {"method": "r²SCANh", "program": "our DFT code", "structure_from": "r²SCANh", "calculation": "small strains in a hybrid", "notes": ["Our DFT code strained the relaxed crystal in r²SCANh. Its stresses are corrected for a coarse k-mesh by runs of r²SCAN."], "values": {"bulk modulus": 43.8, "isotropic shear modulus": 34.7, "isotropic Young's modulus": 82.3, "isotropic Poisson's ratio": 0.187, "elastic constant C₁₁": 83.6, "elastic constant C₁₂": 23.9, "elastic constant C₁₃": 23.9, "elastic constant C₃₃": 83.6, "elastic constant C₄₄": 38.3, "elastic constant C₆₆": 38.3}, "vCPU_hours": 0.42, "longest_run": "Our DFT code, r²SCANh relaxation in a fixed cell for the elastic constants (3 atoms, 5×5×5 k-mesh, 2 steps): 32 s on 16 vCPUs (AMD EPYC)"}], "the RPA": [{"method": "RPA", "program": "our DFT code", "structure_from": "r²SCAN", "calculation": "the RPA on the bulk modulus", "uncertainty_of_the_calculation": {"bulk modulus": 2.1}, "values": {"bulk modulus": 43.9}, "vCPU_hours": 23, "longest_run": "Our DFT code, RPA@r²SCAN total energy with its ground state (3 atoms, 4×4×4 k-mesh, 624 empty bands, 400 eV response cutoff): 8.9 min on 32 vCPUs (Intel Xeon)"}]}, "without_a_value": [{"methods": ["AFQMC on the volume, on r²SCAN in our DFT code"], "why": "It gave no result. Starting from PBEsol's orbitals, Hartree–Fock gives it next to no gap on one k-mesh, and this set-up takes the RPA on its orbitals only from a gap of 2 eV."}]}